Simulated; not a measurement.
{"formula": "Na2CaP2O7", "space_group": "P-1", "property": "Seebeck coefficient against doping and temperature", "of": {"carriers": "electrons"}, "method": {"name": "Boltzmann equation at a constant relaxation time, on HSE06's bands with spin–orbit coupling, as our own script fitted them to its levels and r²SCAN's", "program": "The DFT code and BoltzTraP2 26.3.1", "known_error": "In our only tests with gaps over 1 eV in r²SCAN, on three oxides and TiCoSb, whose gaps reach 2.2 eV, it fell short of all 14 measured coefficients, typically by a third. Our checks add no k-points between the lines that a note describes, so a value can occasionally be off by several times what they show, above all where many bands cross near an edge, as in a supercell."}, "notes": ["Each mass is that of one parabolic band with as many electrons and the same conductivity or Seebeck coefficient.", "The values without an axis are for grains of all orientations side by side. In so low a symmetry the axes are the conductivity's principal ones, which are found anew at each doping and temperature.", "While one sign of carrier conducts, the coefficient depends on how the relaxation time changes with energy, and not on its length. The second set of values has scattering in proportion to the density of states, which in doped crystals missed measurements by more, nearly always falling short, and sometimes had the wrong sign.", "The highest power factor is sought among the dopings of 10¹⁷ to 10²¹ per cm³ that give the coefficient the carriers' own sign, and leave the Fermi level within 0.5 eV of the gap.", "Doping only moves the Fermi level in the static crystal's bands, which is crude at 10²¹ per cm³. Phonon drag and polarons are left out, and whether the crystal can be so doped or so heated isn't calculated.", "The remaining notes are on the crystal's structure and ground state.", "The gap in r²SCAN is typically 20 to 30% too narrow, by our tests."], "caution": "Some of these results are doubtful; see the notes after them.", "structure": {"cell": {"a": 5.393, "b": 7.084, "c": 8.847, "alpha": 68.86, "beta": 89.38, "gamma": 89.13}, "sites": [["Na", "2i", 0.2366, 0.3695, 0.0524], ["Na", "2i", 0.27, 0.2948, 0.4844], ["Ca", "2i", 0.2339, 0.7499, 0.2172], ["P", "2i", 0.2474, 0.6179, 0.6727], ["P", "2i", 0.2914, 0.9286, 0.8102], ["O", "2i", 0.0113, 0.4473, 0.2618], ["O", "2i", 0.1592, 0.1323, 0.7488], ["O", "2i", 0.1656, 0.7695, 0.9535], ["O", "2i", 0.2722, 0.8531, 0.6563], ["O", "2i", 0.2825, 0.6294, 0.4989], ["O", "2i", 0.4329, 0.0546, 0.1639], ["O", "2i", 0.4554, 0.5021, 0.7845]], "relaxed_in": "r²SCAN", "starting_structure": "a measured one from the Crystallography Open Database"}, "values": {"net_doping_per_cm3": [1e+18, 1e+19, 1e+20, 1e+21], "seebeck_coefficient_microvolt_per_K": {"300 K": [-412, -220, -72, null], "600 K": [-502, -306, -130, null], "900 K": [-555, -358, -172, null]}, "seebeck_coefficient_with_scattering_by_density_of_states_microvolt_per_K": {"300 K": [-368, -180, -47, null], "600 K": [-455, -261, -93, null], "900 K": [-506, -310, -130, null]}, "seebeck_coefficient_by_axis_microvolt_per_K": {"best conducting": {"300 K": [-412, -220, -72, null], "600 K": [-502, -306, -130, null], "900 K": [-556, -359, -174, null]}, "second": {"300 K": [-412, -220, -72, null], "600 K": [-502, -306, -130, null], "900 K": [-554, -357, -171, null]}, "third": {"300 K": [-412, -220, -72, null], "600 K": [-501, -306, -129, null], "900 K": [-554, -357, -172, null]}}, "conductivity_over_relaxation_time_1e18_per_ohm_m_s": {"300 K": [0.052, 0.52, 5.1, null], "600 K": [0.051, 0.51, 5.0, null], "900 K": [0.05, 0.5, 4.9, null]}, "conductivity_over_relaxation_time_by_axis_1e18_per_ohm_m_s": {"best conducting": {"300 K": [0.053, 0.53, 5.1, null], "600 K": [0.052, 0.52, 5.0, null], "900 K": [0.051, 0.5, 5.0, null]}, "second": {"300 K": [0.052, 0.52, 5.1, null], "600 K": [0.051, 0.51, 5.0, null], "900 K": [0.05, 0.5, 4.9, null]}, "third": {"300 K": [0.052, 0.52, 5.0, null], "600 K": [0.051, 0.51, 4.9, null], "900 K": [0.05, 0.49, 4.8, null]}}, "fermi_level_above_the_conduction_band_bottom_eV": {"300 K": [-0.06, 0.01, 0.14, null], "600 K": [-0.17, -0.05, 0.13, null], "900 K": [-0.31, -0.12, 0.1, null]}, "conductivity_mass_in_electron_masses": {"300 K": [0.54, 0.54, 0.56, null], "600 K": [0.55, 0.55, 0.56, null], "900 K": [0.56, 0.56, 0.58, null]}, "seebeck_mass_in_electron_masses": {"300 K": [0.53, 0.53, 0.53, null], "600 K": [0.53, 0.53, 0.54, null], "900 K": [0.54, 0.54, 0.54, null]}, "highest_power_factor_over_relaxation_time_1e10_W_per_m_K2_s": {"300 K": 3.0, "600 K": 8.4, "900 K": 15}, "doping_at_that_power_factor_per_cm3": {"300 K": 3e+19, "600 K": 9e+19, "900 K": 2e+20}, "seebeck_coefficient_at_that_power_factor_microvolt_per_K": {"300 K": -134, "600 K": -135, "900 K": -138}, "gap_of_these_bands_eV": 6.92}, "ground_state": {"method": "r²SCAN", "program": "dft", "energy_above_hull_meV_per_atom": 1, "magnetic_order": "none"}, "notes_on_the_results": {"notes": ["The bands are r²SCAN's, corrected by a fit to HSE06's own levels at 40 k-points. Near the edges the fit misses a point that is left out of it by about 2 meV, on average.", "The bands have a gap of 6.92 eV, against a gap of 5.81 eV in r²SCAN with spin–orbit coupling.", "Within 0.3 eV of their bottom, the conduction bands have minima at Γ (one valley).", "The sums count the calculated bands' states within 1.2 eV of the band edges, with BoltzTraP2's limit on the Fermi function's argument (fd._FD_XMAX) set to 60. For the second set, our script finds the mean squared velocity at each energy in bins of 0.005 meV, on up to eight randomly shifted k-meshes.", "BoltzTraP2 interpolated the bands from 770 k-points that symmetry leaves distinct, and misses further points near the edges by about 1 meV. The crystal's lattice planes lie up to 8.3 Å apart, so each k-point near a band edge was put on a line of 16 across the zone, at right angles to those planes. As a check, the sums were repeated with lines of half as many, and with a Fourier series that is smoother from one line to the next, each time with other random shifts. That changes the given tables of Seebeck coefficients and conductivities by 1% or less, with a coefficient's size taken as at least 86 μV/K and at most 500.", "A null Seebeck coefficient at one doping is where the Fermi level would lie over 0.5 eV beyond the gap, which wasn't calculated."]}, "run_times": {"this_property": ["r²SCAN+SOC single point with band energies, 6 runs (24 atoms, 36 k-points): from 10 s (bands at 4 k-points) to 92 s (bands at 74 k-points) on 16 vCPUs, summing to 5.0 min.", "Gaussian-process model of a hybrid's correction to the bands, 3 runs: 2 to 3 s each on 4 vCPUs (AMD EPYC), summing to 7 s.", "HSE06+SOC single point with band energies, 3 runs (24 atoms, 18 k-points, light settings): from 2.1 min (bands at 12 k-points) to 2.5 min (bands at 9 k-points) on 32 vCPUs (Intel Xeon), summing to 7.0 min.", "r²SCAN+SOC single point with band energies, 6 runs (24 atoms, 36 k-points): from 60 s (bands at 97 k-points) to 2.6 min (bands at 96 k-points) on 16 vCPUs (Intel Xeon), summing to 11 min.", "BoltzTraP2, band interpolation and Boltzmann transport, 3 runs (24 atoms, 15 bands): from 25 s to 25 s (both of those: 770 irreducible k-points) on 4 vCPUs (AMD EPYC), summing to 75 s.", "BoltzTraP2, band interpolation and search for valleys (24 atoms, 15 bands, 198 irreducible k-points): 3 s on 4 vCPUs (AMD EPYC).", "Together these used 8.0 vCPU-hours."]}}